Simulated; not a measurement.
{"material": "amorphous La₀.₈Hf₀.₂O₁.₆ on InGaP₂", "family": "amorphous insulators on silicon, germanium and other cubic channels", "design": {"channel": "InGaP2", "host": "La", "guest": "Hf", "share": 0.2, "nitrogen": 0}, "what": "one cell of amorphous La₀.₈Hf₀.₂O₁.₆", "formula": "Hf7La28O56", "method": "Quenched from the melt with the learned potential PET-MAD, which also gave the vibrations, and relaxed with its cell in r²SCAN (our DFT code). The gap with vibrations is from one snapshot, so its difference from the gap at rest is noisy. A gap is at Γ. It passes over one filled level for every 20 anions, and up to as many empty ones that are spread over fewer than ten atoms. The optical permittivity is from r²SCAN in VASP.", "check_against_measurements": {"summary": "This method failed its check, against internal photoemission from one group on 12 channels and photoemission from seven groups on silicon. Between channels, a change in the insulator's conduction edge over the channel's valence edge was 0.68 eV off (root mean square), where 0.5 was allowed and predicting no change gives 0.70. A change of insulator was 0.69 eV off for electrons, against 0.64, and 0.87 for holes, against 0.92. Without silica, both were about twice as far off as predicting no change. Against internal photoemission, the conduction edges of insulators other than silica lay 0.5 eV too low on silicon, on average, and 0.5 eV too high on germanium. Barriers for holes were 0.7 eV too high on average, and Al₂O₃'s and HfO₂'s on silicon 0.9 to 2.3 eV too high. Nine of the alloy channels weren't compared, SiGe among them. The channel's gap, which the barrier for electrons subtracts, is unchecked, as are the density, the permittivity and the bonds.", "properties": {}}, "caveats": ["By our own rule, a cell is partly crystallised if its cations' strongest Bragg peak is over half a perfect crystal's. Glassy ones have 0.15 to 0.4 of it, and some lie between.", "The hybrid's gaps of these glasses can miss those of real films by about 2 eV either way. Silica's is 9.9 eV against a measured 8.9 (Afanas'ev and Stesmans, 2000)."], "quench_ps": 13.8, "partly_crystallised": true, "density_g_cm3": 6.723, "optical_permittivity_zz": 4.219, "gap_ev": {"r2scan": 3.935, "hse06": 4.943, "dielectric_dependent_pbe0": 5.572, "dielectric_dependent_pbe0_with_vibrations": 5.382}, "cations": {"Hf": {"anions_around": 5.571, "median_bond_angstrom": 2.072}, "La": {"anions_around": 6.786, "median_bond_angstrom": 2.477}}, "largest_force_left_ev_angstrom": 0.044, "structure_from_learned_potential": {"lattice_angstrom": [[11.39, 0.0, 0.0], [0.0, 11.39, 0.0], [0.0, 0.0, 11.39]], "sites_fractional": [["O", 0.051, 0.9718, 0.905], ["Hf", 0.9202, 0.8458, 0.8465], ["O", 0.9465, 0.0825, 0.1186], ["O", 0.2912, 0.1048, 0.8963], ["La", 0.159, 0.0571, 0.0743], ["La", 0.4158, 0.2343, 0.5938], ["O", 0.7995, 0.2524, 0.4395], ["O", 0.5395, 0.3964, 0.2722], ["La", 0.9403, 0.9488, 0.5055], ["O", 0.5933, 0.9431, 0.4035], ["La", 0.4243, 0.5693, 0.3588], ["La", 0.6688, 0.4045, 0.4424], ["O", 0.4664, 0.0441, 0.6486], ["O", 0.9166, 0.7777, 0.0158], ["La", 0.9055, 0.8955, 0.189], ["La", 0.1564, 0.0298, 0.7354], ["O", 0.1801, 0.9412, 0.5088], ["Hf", 0.0789, 0.6863, 0.0152], ["O", 0.0405, 0.1947, 0.7582], ["O", 0.3162, 0.3665, 0.97], ["O", 0.2237, 0.1787, 0.2232], ["O", 0.9069, 0.7953, 0.3699], ["Hf", 0.6591, 0.3674, 0.1411], ["O", 0.0488, 0.6961, 0.1934], ["O", 0.7793, 0.0596, 0.5681], ["La", 0.9286, 0.5626, 0.3062], ["Hf", 0.6909, 0.0941, 0.4117], ["O", 0.7894, 0.5746, 0.4529], ["O", 0.775, 0.217, 0.7763], ["La", 0.4422, 0.1967, 0.2703], ["O", 0.0107, 0.8771, 0.6915], ["La", 0.1787, 0.3759, 0.1504], ["La", 0.6547, 0.0736, 0.0632], ["O", 0.2714, 0.5812, 0.8172], ["La", 0.1517, 0.7693, 0.358], ["O", 0.5782, 0.5889, 0.804], ["O", 0.65, 0.5037, 0.0334], ["La", 0.9164, 0.2223, 0.2769], ["O", 0.7565, 0.2693, 0.0219], ["O", 0.5589, 0.206, 0.4534], ["O", 0.088, 0.2519, 0.0099], ["O", 0.2712, 0.3631, 0.6763], ["La", 0.6833, 0.3949, 0.84], ["La", 0.6597, 0.0439, 0.7352], ["O", 0.2946, 0.8647, 0.7357], ["O", 0.0438, 0.6127, 0.4783], ["O", 0.6619, 0.1716, 0.243], ["O", 0.8398, 0.0302, 0.3362], ["O", 0.7736, 0.7878, 0.6077], ["La", 0.3614, 0.5879, 0.007], ["O", 0.6951, 0.8766, 0.141], ["La", 0.1469, 0.3836, 0.8363], ["La", 0.8937, 0.5952, 0.6306], ["O", 0.536, 0.7141, 0.5731], ["O", 0.4808, 0.4305, 0.5204], ["O", 0.2798, 0.5973, 0.5422], ["O", 0.5753, 0.6763, 0.2843], ["O", 0.5379, 0.0873, 0.8963], ["O", 0.0483, 0.3955, 0.3158], ["Hf", 0.1934, 0.0835, 0.3848], ["La", 0.683, 0.7103, 0.0121], ["O", 0.2333, 0.7635, 0.0114], ["O", 0.116, 0.9597, 0.2683], ["La", 0.1617, 0.4252, 0.5055], ["La", 0.7003, 0.7623, 0.4172], ["Hf", 0.4226, 0.2293, 0.9257], ["La", 0.1736, 0.7122, 0.6944], ["O", 0.499, 0.316, 0.7916], ["La", 0.4788, 0.8614, 0.2252], ["O", 0.7947, 0.4066, 0.2474], ["O", 0.3076, 0.5301, 0.1969], ["O", 0.8018, 0.9762, 0.8813], ["La", 0.418, 0.5246, 0.6842], ["O", 0.5787, 0.8567, 0.809], ["O", 0.0328, 0.6919, 0.8377], ["La", 0.9169, 0.1583, 0.9265], ["O", 0.4461, 0.0232, 0.1105], ["O", 0.3641, 0.0259, 0.3709], ["O", 0.0257, 0.4348, 0.6594], ["O", 0.7899, 0.7108, 0.8248], ["O", 0.2732, 0.2391, 0.4477], ["Hf", 0.642, 0.7299, 0.7167], ["O", 0.7688, 0.435, 0.6556], ["La", 0.8982, 0.2595, 0.62], ["O", 0.4855, 0.7563, 0.0315], ["O", 0.3487, 0.7682, 0.3538], ["La", 0.4073, 0.9128, 0.9074], ["O", 0.1129, 0.5176, 0.0122], ["O", 0.519, 0.2604, 0.0688], ["La", 0.4053, 0.8954, 0.5324], ["O", 0.0353, 0.1417, 0.4581]]}, "structure_after_r2scan": {"lattice_angstrom": [[11.756, -0.258, -0.092], [-0.258, 11.069, -0.232], [-0.092, -0.232, 11.466]], "sites_fractional": [["O", 0.0474, 0.9732, 0.8988], ["Hf", 0.9212, 0.8417, 0.8436], ["O", 0.9535, 0.0781, 0.1219], ["O", 0.2954, 0.0931, 0.8969], ["La", 0.1599, 0.0406, 0.0707], ["La", 0.4135, 0.2233, 0.5728], ["O", 0.8015, 0.2631, 0.4403], ["O", 0.5445, 0.3969, 0.2699], ["La", 0.9439, 0.963, 0.5059], ["O", 0.5858, 0.9446, 0.3968], ["La", 0.4205, 0.5633, 0.3761], ["La", 0.6686, 0.4119, 0.4455], ["O", 0.484, 0.0434, 0.6453], ["O", 0.9164, 0.7736, 0.0099], ["La", 0.9011, 0.8914, 0.1888], ["La", 0.1535, 0.0278, 0.7354], ["O", 0.1623, 0.9532, 0.5047], ["Hf", 0.0773, 0.6903, 0.0142], ["O", 0.032, 0.1871, 0.754], ["O", 0.325, 0.3654, 0.9622], ["O", 0.2385, 0.1722, 0.2131], ["O", 0.9117, 0.7997, 0.3741], ["Hf", 0.6643, 0.373, 0.1422], ["O", 0.0409, 0.6973, 0.1901], ["O", 0.7771, 0.0714, 0.5672], ["La", 0.9294, 0.5718, 0.3195], ["Hf", 0.6908, 0.0984, 0.4123], ["O", 0.7911, 0.59, 0.4685], ["O", 0.7763, 0.2169, 0.7891], ["La", 0.4492, 0.1959, 0.2642], ["O", 0.0013, 0.8647, 0.6848], ["La", 0.1769, 0.371, 0.1573], ["La", 0.6536, 0.0697, 0.0622], ["O", 0.2711, 0.5842, 0.8162], ["La", 0.1529, 0.7793, 0.3536], ["O", 0.5808, 0.5787, 0.8003], ["O", 0.672, 0.5061, 0.0306], ["La", 0.8993, 0.2306, 0.2678], ["O", 0.7734, 0.2617, 0.0503], ["O", 0.5658, 0.2111, 0.4507], ["O", 0.0944, 0.2492, 0.0039], ["O", 0.2654, 0.3358, 0.6764], ["La", 0.6806, 0.3949, 0.8376], ["La", 0.6653, 0.0319, 0.7336], ["O", 0.2914, 0.8649, 0.7242], ["O", 0.05, 0.6187, 0.4877], ["O", 0.6645, 0.1725, 0.2446], ["O", 0.8322, 0.0276, 0.3373], ["O", 0.7483, 0.8269, 0.616], ["La", 0.3451, 0.5829, 0.0142], ["O", 0.6952, 0.8671, 0.1359], ["La", 0.1492, 0.3747, 0.8357], ["La", 0.8994, 0.5994, 0.6412], ["O", 0.5309, 0.706, 0.5681], ["O", 0.4857, 0.4287, 0.5268], ["O", 0.2822, 0.581, 0.5487], ["O", 0.5711, 0.6743, 0.3029], ["O", 0.5347, 0.0774, 0.8958], ["O", 0.0412, 0.3978, 0.3058], ["Hf", 0.1911, 0.0998, 0.3802], ["La", 0.6775, 0.713, 0.9888], ["O", 0.2196, 0.7913, 0.0209], ["O", 0.1193, 0.9631, 0.2655], ["La", 0.1496, 0.4106, 0.5047], ["La", 0.7027, 0.7739, 0.4218], ["Hf", 0.427, 0.226, 0.918], ["La", 0.1705, 0.6981, 0.6871], ["O", 0.4987, 0.3079, 0.7837], ["La", 0.4856, 0.843, 0.2203], ["O", 0.7899, 0.4218, 0.2575], ["O", 0.3093, 0.5275, 0.2044], ["O", 0.8035, 0.9671, 0.8846], ["La", 0.4115, 0.5075, 0.6944], ["O", 0.5778, 0.8403, 0.8116], ["O", 0.0335, 0.6885, 0.8371], ["La", 0.9192, 0.1555, 0.9316], ["O", 0.4604, 0.0211, 0.1267], ["O", 0.3557, 0.0584, 0.4141], ["O", 0.0264, 0.4406, 0.6697], ["O", 0.7926, 0.7004, 0.8039], ["O", 0.2721, 0.2754, 0.4215], ["Hf", 0.6384, 0.7215, 0.7054], ["O", 0.7708, 0.4347, 0.6603], ["La", 0.8895, 0.2629, 0.6275], ["O", 0.4805, 0.7473, 0.0251], ["O", 0.346, 0.7734, 0.3556], ["La", 0.4055, 0.9042, 0.8992], ["O", 0.1309, 0.5235, 0.0127], ["O", 0.5309, 0.2654, 0.0556], ["La", 0.4057, 0.8916, 0.5337], ["O", 0.0442, 0.1634, 0.4516]]}, "run_times": ["r²SCAN and HSE06 on the channel's crystal in our DFT code (8 atoms): 85 s on 16 vCPUs (Intel Xeon).", "melt, quench and vibrations of the glass with PET-MAD, 6 runs (91 atoms): 1,328 to 1,493 s each on 4 vCPUs (AMD EPYC).", "r²SCAN relaxation of the glass in our DFT code, 6 runs (91 atoms): 168 to 348 s each on 16 vCPUs (AMD EPYC, Intel Xeon).", "levels of the glass in our DFT code, once with HSE06 and twice with dielectric-dependent PBE0, 6 runs (91 atoms): 283 to 843 s each on 16 vCPUs (AMD EPYC, Intel Xeon).", "melt and quench of the insulator on the channel with PET-MAD, 10 runs (217 atoms): 560 to 1,359 s each on 16 vCPUs (AMD EPYC, Intel Xeon).", "r²SCAN relaxation of the stack in our DFT code, 10 runs (217 atoms): 222 to 505 s each on 16 vCPUs (AMD EPYC, Intel Xeon)."]}